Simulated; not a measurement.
{"formula": "Nb5Ga2As", "space_group": "I4/mcm", "property": "relaxed structure and formation energy", "method": {"name": "r²SCAN", "program": "dft", "known_error": "On alloys and other crystals with few anions or none in our tests, it missed measured formation enthalpies by 0.05 eV per atom and volumes by 1.5% on average. Its competing phases and elements may have used any of our builds. Put on one zero, their energies agreed within 0.13 meV per atom in nine of ten, but about one magnetic run in fifty ended in another state."}, "notes": ["A learned potential took the relaxation's first steps, and DFT finished it. No distortion of lower symmetry was looked for, except any that an order of spins or orbitals brings, so the crystal may be unstable against one.", "The hull is built from a list of measured and predicted phases of these elements, in the same method. Most of those were relaxed by a learned potential and then loosely by DFT, which in a few left the potential's cell as it was.", "In our tests the cohesive energies of 22 transition metals missed by 0.4 eV per atom on average, and a compound carries its elements' errors in proportion.", "The states at the Fermi level are averaged over about 0.1 eV.", "A label such as Nb1 counts that element's sites, in the structure's order.", "Our list of phases has no other structure of this formula, so none was compared."], "values": {"formation_energy_eV_per_atom": -0.536, "energy_above_hull_meV_per_atom": 0, "cohesive_energy_eV_per_atom": 5.62, "band_gap_eV": 0.0, "states_at_fermi_level_per_eV_per_atom": 0.25, "unenhanced_sommerfeld_coefficient_mJ_per_K2_per_mol_of_atoms": 0.59, "density_g_per_cm3": 8.41, "volume_Å3_per_atom": 16.76, "magnetic_order": "none", "dimensions_of_bonding": 3, "is_polar": false, "nearest_neighbours_Å": {"Ga–Ga": 2.47, "Nb–Ga": 2.62, "Nb–As": 2.76}, "neighbours": {"Nb1": "4 Ga at 2.62 Å, 2 As at 3.01 Å and 8 Nb at 3.09 Å", "Nb2": "3 Ga (1 at 2.66 and 2 at 2.71 Å), 2 As at 2.76 Å and 10 Nb at 2.84 to 3.52 Å", "Ga": "1 Ga at 2.47 Å and 8 Nb (2 at 2.62, 2 at 2.66 and 4 at 2.71 Å)", "As": "10 Nb (8 at 2.76 and 2 at 3.01 Å)"}, "lowest_mixture_of_other_formulas": [{"formula": "Nb3Ga2", "space_group": "P4/mbm", "share_of_atoms": 0.625, "formation_energy_eV_per_atom": -0.449, "structure_is_from": "the Materials Project"}, {"formula": "Nb2As", "space_group": "Pnnm", "share_of_atoms": 0.375, "formation_energy_eV_per_atom": -0.64, "structure_is_by_analogy": true}], "energy_above_that_mixture_meV_per_atom": -15}, "structure": {"cell": {"a": 6.678, "c": 12.027}, "sites": [["Nb", "4c", 0, 0, 0], ["Nb", "16l", 0.1656, 0.6656, 0.1523], ["Ga", "8h", 0.3691, 0.8691, 0], ["As", "4a", 0, 0, 0.25]], "relaxed_in": "r²SCAN", "before_relaxation": {"source": "a guess, made by putting other elements into another crystal's structure, and relaxing or resizing it with learned potentials", "space_group": "I4/mcm", "cell": {"a": 6.687, "c": 11.966}, "sites": [["Nb", "4c", 0, 0, 0], ["Nb", "16l", 0.1658, 0.6658, 0.1516], ["Ga", "8h", 0.3695, 0.8695, 0], ["As", "4a", 0, 0, 0.25]]}}, "notes_on_the_results": {"notes": ["The formation energy is relative to bcc Nb, α-Ga and black As (not its usual form).", "The relaxed crystal is itself among the listed phases, one built by analogy with a form of Nb₅Ga₂Sb.", "No lower state came from starting with parallel spins.", "It has no gap, as the valence and conduction bands overlap, by at least 0.46 eV."]}, "run_times": {"relaxation_and_ground_state": ["The learned potential PET-MAD, first guess at the structure, which DFT may not use (16 atoms): 13 s on 4 vCPUs (AMD EPYC).", "r²SCAN single point, 5 runs (16 atoms): from 14 s (147 k-points, light settings) to 27 s (392 k-points) on 4 vCPUs (AMD EPYC), summing to 1.7 min.", "r²SCAN relaxation (16 atoms, 144 k-points, 6 steps): 11 s on 16 vCPUs (AMD EPYC).", "r²SCAN single point with band energies, 4 runs (16 atoms, 200 k-points): from 10 s (bands at 27 k-points) to 28 s (bands at 308 k-points) on 16 vCPUs (AMD EPYC), summing to 63 s.", "Together these used 27 vCPU-minutes."]}}